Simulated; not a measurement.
{"material": "amorphous SiO₂/largely crystalline HfO₂ with an oxide layer of 75% Na and 25% Ga", "family": "dipole layers between amorphous silica and largely crystalline hafnia", "design": {"dopant": "Ga", "codopant": "Na", "share": 75}, "added_cations_1e14_per_cm2": {"Ga": 1.81, "Na": 5.44}, "method": "Learned potentials made this structure. NEP89 quenched the two films, and PET-MAD relaxed them, and then, with every mass set to 25 u, melted the middle of the stack at 5000 K, held it at 3200 K for 4.5 ps, cooled it to 1400 K in 9 ps and then to 100 K, and relaxed it. r²SCAN at 500 eV (PAW, Γ point, dipole correction) then relaxed it for up to 12 steps, towards 0.12 eV/Å. Atoms tagged 0 stayed where the potentials put them, and those tagged 2 moved as one body. The undoped stacks' and crystalline oxides' values were calculated beforehand in the DFT code, with the same PAW files. A threshold shift is the vacuum step of a blank, which is the same stack with a layer of HfO₂, less this stack's.", "check_against_measurements": "This method missed its check: for six elements, differences between mean shifts were 0.32 V off, where 0.25 was allowed and predicting no change gives 0.44. That supports a large change's direction, and not its size. The other quantities are unchecked. No measured shift was compared for Ga. No measured shift was compared for Na.", "limits": "There is no silicon channel, gate metal or fixed charge, and the layer was put at the interface by hand. The potentials have no explicit long-range electrostatics. PET-MAD's energies favour large dipoles more than r²SCAN's do, so it probably exaggerates differences between layers. The slab's free faces can set its gap. The melt's height is fixed by an assumed volume for each oxide, which the added thickness mostly repeats.", "note": "This is one small glass. Its step scatters from glass to glass by 0.6 to 1.2 V, depending on the layer, so only the mean of many is a prediction. A state's shares are as the DFT code divides it among the atoms, and another division would give other shares.", "zero_of_the_shifts": "The blank only adds HfO₂ to HfO₂, which should shift nothing, yet its vacuum step lies 0.26 ± 0.05 V from that of the stack with no layer, for an unknown cause. So the zero of these shifts is unsure by about that much, and those from the blank were mostly more negative than the measured ones.", "threshold_shift_of_all_cells_V": {"mean": -1.174, "standard_error": 0.081, "cells": 125, "mean_from_the_stack_with_no_layer": -0.91}, "r2SCAN": {"vacuum_step_hafnia_less_silica_eV": -1.236, "slab_gap_eV": 3.474, "highest_filled_state_shares": {"O": 0.95, "Si": 0.04, "Hf": 0.0, "Na": 0.02, "Ga": 0.0}, "lowest_empty_state_shares": {"O": 0.41, "Si": 0.01, "Hf": 0.59, "Na": 0.0, "Ga": 0.0}, "threshold_shift_V": -0.284, "largest_force_left_eV_per_angstrom": 0.105, "dopants": {"Ga": {"effective_coordination_number": 4.3, "oxygen_bond_angstrom": 1.889, "share_of_its_oxygens_on_Si": 0.57, "share_of_its_oxygens_on_Hf": 0.71}, "Na": {"effective_coordination_number": 3.99, "oxygen_bond_angstrom": 2.362, "share_of_its_oxygens_on_Si": 0.73, "share_of_its_oxygens_on_Hf": 0.45}}, "Si_O_Si_bridges": 42, "oxygens_on_one_Si": 14, "O_O_bonds": 0}, "structure_from_the_learned_potentials": {"cell_angstrom": [10.5, 10.5, 28.0], "elements": "O Si O Si O O O Si O O Si Si O O Si Si O Si O Si O O O O O O Si O O Si Si O Si O O O O O O O O O Si O Si Si Si Si O O O O O O O O Si Si O O O O Si Si O O Si O O O O Si O O Hf O Hf O O O O O O O Hf Hf O Hf O O O O O O O O O O O Hf O Hf O O O Hf Hf O Hf O Hf O O O O Hf O O O O O Hf Hf Hf O Hf O Hf O O O O O Hf Hf O Hf Hf Hf O Hf O Hf O Na O Ga Na O O O Na Ga Na Na O Na O", "tags": "10011010111001110001011000111001110010000001100101111000100010110011111012112111111111122212211122222221211122212221212122211111222121122221112211111111111111", "positions_angstrom": [[5.799, 0.619, 11.778], [8.084, 5.656, 6.481], [2.458, 1.23, 7.677], [3.146, 1.464, 18.791], [4.309, 6.22, 9.796], [4.621, 7.228, 5.386], [2.384, 2.955, 9.728], [8.967, 0.831, 7.066], [3.531, 9.768, 11.862], [5.592, 8.603, 10.552], [2.603, 3.32, 11.353], [7.81, 8.662, 6.683], [7.625, 8.585, 8.316], [6.716, 6.294, 13.354], [3.377, 6.268, 11.159], [6.615, 9.217, 9.456], [8.011, 5.58, 8.11], [2.859, 3.557, 5.648], [8.404, 7.239, 6.154], [8.574, 9.521, 11.655], [5.014, 1.647, 7.124], [0.621, 0.071, 13.095], [9.872, 2.392, 12.015], [6.356, 9.006, 6.051], [0.539, 3.223, 7.846], [4.599, 8.04, 7.85], [5.619, 2.161, 11.228], [9.368, 4.344, 10.138], [8.635, 8.15, 12.556], [5.016, 5.669, 5.8], [3.93, 6.607, 8.276], [7.619, 10.005, 10.436], [1.27, 7.368, 9.172], [3.394, 4.749, 11.655], [9.648, 1.973, 6.117], [4.716, 5.544, 7.378], [0.83, 0.771, 10.47], [10.43, 6.488, 8.834], [6.643, 5.344, 5.716], [5.637, 10.237, 8.639], [2.336, 6.854, 8.034], [2.965, 3.714, 7.26], [6.07, 1.26, 8.271], [6.601, 3.218, 11.849], [5.38, 7.328, 13.405], [10.417, 3.417, 6.327], [4.815, 8.59, 6.32], [0.629, 1.278, 12.055], [9.85, 0.458, 8.36], [9.865, 9.25, 10.698], [8.664, 0.001, 12.89], [1.955, 2.147, 12.381], [1.999, 7.01, 10.616], [3.967, 4.629, 5.053], [7.546, 1.38, 7.624], [0.984, 8.976, 8.925], [5.086, 9.633, 11.812], [3.644, 0.997, 6.535], [3.87, 9.921, 6.105], [9.304, 4.615, 6.096], [4.051, 2.432, 11.35], [1.226, 3.705, 5.345], [9.045, 5.765, 9.386], [10.079, 3.967, 11.571], [8.76, 9.914, 6.278], [3.258, 1.998, 5.289], [0.066, 10.147, 9.571], [5.764, 8.867, 13.11], [5.918, 2.202, 9.557], [8.08, 6.479, 10.48], [1.646, 2.541, 19.279], [2.073, 2.758, 8.212], [10.238, 2.733, 17.316], [3.164, 9.14, 21.125], [1.576, 3.86, 17.303], [8.446, 2.237, 19.177], [1.412, 8.026, 21.41], [10.181, 7.649, 17.271], [1.023, 9.458, 15.525], [3.158, 2.471, 17.34], [6.986, 10.035, 18.042], [4.944, 7.757, 19.23], [4.828, 5.29, 19.019], [3.22, 5.102, 17.16], [4.846, 3.866, 17.522], [3.144, 6.544, 18.732], [4.399, 0.365, 18.525], [10.163, 0.113, 22.513], [8.411, 4.211, 22.939], [4.91, 4.21, 22.947], [1.853, 0.342, 18.404], [8.414, 1.405, 22.888], [1.414, 9.465, 22.937], [6.698, 4.944, 17.526], [6.547, 2.443, 17.351], [1.388, 7.814, 19.32], [10.162, 9.14, 21.124], [8.411, 9.462, 22.939], [4.912, 6.653, 22.89], [3.164, 5.36, 22.515], [10.159, 1.363, 20.929], [3.164, 0.11, 22.516], [1.409, 6.654, 22.882], [4.663, 2.595, 19.311], [1.408, 1.406, 22.886], [8.396, 8.851, 17.334], [10.182, 6.504, 18.891], [8.349, 7.68, 19.274], [6.662, 0.111, 22.516], [3.165, 3.891, 21.124], [8.41, 2.775, 21.413], [5.007, 7.081, 14.948], [6.658, 3.892, 21.126], [3.164, 1.364, 20.933], [4.913, 9.461, 22.943], [10.405, 1.354, 18.818], [6.657, 6.614, 20.934], [9.902, 10.115, 18.087], [6.66, 9.142, 21.123], [1.292, 5.284, 18.698], [10.162, 6.613, 20.929], [8.411, 8.026, 21.413], [6.661, 5.36, 22.517], [1.27, 9.057, 17.415], [8.882, 5.018, 18.71], [9.95, 9.149, 14.179], [2.906, 7.879, 17.236], [6.518, 6.522, 18.856], [1.415, 4.212, 22.939], [3.163, 6.614, 20.932], [4.916, 1.404, 22.892], [5.28, 4.35, 15.577], [8.413, 6.652, 22.883], [6.561, 5.768, 15.548], [8.31, 3.593, 17.508], [10.163, 3.889, 21.124], [4.912, 8.024, 21.414], [1.414, 2.775, 21.412], [10.163, 5.36, 22.512], [4.142, 6.974, 12.403], [6.263, 1.134, 18.832], [10.158, 7.141, 14.371], [4.911, 2.773, 21.416], [6.661, 1.366, 20.932], [2.855, 6.331, 15.293], [8.442, 4.744, 15.584], [10.002, 5.399, 14.74], [4.946, 9.0, 17.254], [8.586, 9.471, 15.516], [6.914, 7.361, 16.976], [0.923, 4.652, 15.597], [7.838, 1.991, 13.185], [8.276, 6.4, 12.302], [2.702, 0.017, 13.794], [3.092, 0.498, 10.091], [9.39, 4.944, 12.772], [6.251, 4.713, 10.105], [1.124, 4.259, 11.452]]}, "structure_after_r2SCAN": {"cell_angstrom": [10.5, 10.5, 28.0], "elements": "O Si O Si O O O Si O O Si Si O O Si Si O Si O Si O O O O O O Si O O Si Si O Si O O O O O O O O O Si O Si Si Si Si O O O O O O O O Si Si O O O O Si Si O O Si O O O O Si O O Hf O Hf O O O O O O O Hf Hf O Hf O O O O O O O O O O O Hf O Hf O O O Hf Hf O Hf O Hf O O O O Hf O O O O O Hf Hf Hf O Hf O Hf O O O O O Hf Hf O Hf Hf Hf O Hf O Hf O Na O Ga Na O O O Na Ga Na Na O Na O", "tags": "10011010111001110001011000111001110010000001100101111000100010110011111012112111111111122212211122222221211122212221212122211111222121122221112211111111111111", "positions_angstrom": [[5.781, 0.64, 11.794], [8.084, 5.656, 6.481], [2.458, 1.23, 7.677], [2.854, 1.304, 18.441], [4.278, 6.208, 9.798], [4.621, 7.228, 5.386], [2.43, 2.962, 9.718], [8.967, 0.831, 7.066], [3.521, 9.773, 11.6], [5.797, 8.632, 10.627], [2.574, 3.336, 11.354], [7.81, 8.662, 6.683], [7.625, 8.585, 8.316], [6.626, 6.383, 13.233], [3.315, 6.267, 11.131], [6.671, 9.29, 9.441], [8.011, 5.58, 8.11], [2.859, 3.557, 5.648], [8.404, 7.239, 6.154], [8.464, 9.804, 11.53], [5.014, 1.647, 7.124], [0.571, 0.063, 13.005], [9.855, 2.334, 11.831], [6.356, 9.006, 6.051], [0.539, 3.223, 7.846], [4.599, 8.04, 7.85], [5.594, 2.183, 11.231], [9.332, 4.286, 10.002], [8.25, 8.444, 12.381], [5.016, 5.669, 5.8], [3.93, 6.607, 8.276], [7.629, 10.315, 10.248], [1.259, 7.369, 9.151], [3.311, 4.78, 11.711], [9.648, 1.973, 6.117], [4.716, 5.544, 7.378], [0.929, 0.772, 10.406], [10.43, 6.488, 8.834], [6.643, 5.344, 5.716], [5.637, 10.237, 8.639], [2.336, 6.854, 8.034], [2.965, 3.714, 7.26], [6.07, 1.26, 8.271], [6.58, 3.249, 11.821], [5.27, 7.374, 13.342], [10.417, 3.417, 6.327], [4.815, 8.59, 6.32], [0.623, 1.275, 11.97], [9.85, 0.458, 8.36], [9.806, 9.376, 10.698], [8.618, 0.238, 12.8], [1.908, 2.172, 12.385], [1.938, 7.004, 10.608], [3.967, 4.629, 5.053], [7.546, 1.38, 7.624], [0.984, 8.976, 8.925], [5.068, 9.665, 11.771], [3.644, 0.997, 6.535], [3.87, 9.921, 6.105], [9.304, 4.615, 6.096], [4.033, 2.465, 11.408], [1.226, 3.705, 5.345], [9.054, 5.766, 9.374], [10.022, 3.913, 11.433], [8.76, 9.914, 6.278], [3.258, 1.998, 5.289], [0.098, 10.169, 9.551], [5.529, 8.957, 13.193], [5.85, 2.192, 9.556], [8.204, 6.506, 10.521], [1.345, 2.383, 18.949], [2.073, 2.758, 8.212], [9.943, 2.562, 16.988], [2.856, 8.969, 20.802], [1.278, 3.701, 16.995], [8.148, 2.073, 18.868], [1.104, 7.855, 21.088], [9.88, 7.457, 16.937], [0.762, 9.21, 15.259], [2.851, 2.296, 16.993], [6.684, 9.853, 17.754], [4.653, 7.587, 18.906], [4.535, 5.126, 18.687], [2.919, 4.918, 16.852], [4.554, 3.7, 17.182], [2.851, 6.36, 18.411], [4.098, 0.2, 18.17], [9.855, -0.058, 22.191], [8.104, 4.039, 22.617], [4.602, 4.039, 22.624], [1.555, 0.188, 18.083], [8.106, 1.233, 22.566], [1.107, 9.293, 22.615], [6.405, 4.756, 17.238], [6.252, 2.262, 17.027], [1.077, 7.647, 19.0], [9.854, 8.969, 20.802], [8.103, 9.291, 22.617], [4.604, 6.482, 22.567], [2.856, 5.189, 22.193], [9.852, 1.192, 20.606], [2.856, -0.062, 22.194], [1.101, 6.483, 22.56], [4.341, 2.421, 18.98], [1.1, 1.235, 22.563], [8.123, 8.703, 17.05], [9.873, 6.33, 18.573], [8.065, 7.53, 18.974], [6.355, -0.06, 22.193], [2.857, 3.719, 20.802], [8.103, 2.604, 21.091], [4.815, 6.977, 14.83], [6.35, 3.72, 20.803], [2.856, 1.192, 20.611], [4.605, 9.29, 22.62], [10.113, 1.189, 18.503], [6.349, 6.443, 20.611], [9.634, 9.924, 17.836], [6.352, 8.971, 20.801], [0.984, 5.112, 18.39], [9.854, 6.441, 20.607], [8.103, 7.855, 21.091], [6.353, 5.188, 22.195], [0.991, 8.869, 17.153], [8.577, 4.85, 18.408], [9.7, 9.206, 13.939], [2.62, 7.694, 16.934], [6.231, 6.36, 18.541], [1.107, 4.041, 22.617], [2.856, 6.442, 20.609], [4.608, 1.233, 22.569], [5.003, 4.202, 15.258], [8.106, 6.48, 22.561], [6.326, 5.589, 15.274], [8.014, 3.409, 17.212], [9.856, 3.717, 20.802], [4.604, 7.852, 21.092], [1.106, 2.603, 21.089], [9.855, 5.189, 22.19], [4.055, 7.057, 12.318], [5.959, 0.958, 18.505], [9.551, 6.992, 13.899], [4.604, 2.602, 21.094], [6.353, 1.194, 20.609], [2.661, 6.15, 14.961], [8.184, 4.507, 15.313], [9.715, 5.23, 14.458], [4.667, 8.808, 16.877], [8.372, 9.484, 15.298], [6.728, 7.172, 16.686], [0.654, 4.606, 15.332], [7.91, 2.276, 13.218], [8.352, 6.606, 12.364], [2.723, 0.085, 13.532], [3.179, 0.596, 9.939], [9.246, 4.782, 12.623], [6.345, 4.782, 10.156], [1.067, 4.244, 11.362]]}, "run_times": ["melt and quench of 2 cells with the learned potential PET-MAD, 64 runs (158 atoms): 2,685 to 6,241 s each on 4 vCPUs (AMD EPYC, Intel Xeon).", "r²SCAN relaxation, 125 runs (158 atoms): 138 to 780 s each on 16 vCPUs (AMD EPYC, Intel Xeon).", "HSE06 single point, 4 runs (158 atoms): 514 to 1,085 s each on 16 vCPUs (AMD EPYC, Intel Xeon)."]}